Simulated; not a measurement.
{"formula": "BiSnF7", "space_group": "P2_1/c", "property": "spin–orbit splittings at the band edges", "method": {"name": "r²SCAN with spin–orbit coupling", "program": "dft", "known_error": "In our tests on 11 semiconductors with no atom heavier than tellurium, r²SCAN's split-off energies were typically 5% under the measured ones (in Carrier and Wei, arXiv:cond-mat/0403409), while its gaps are usually too narrow, and its spin splittings have had only one test against measurement (Sakano et al., arXiv:1205.3005)."}, "notes": ["The bands, and so the gap, were made self-consistent with spin–orbit coupling, with no atom moved.", "The crystal has an inversion, which with time reversal keeps every level twofold, so no band's spins are split.", "Coordinates of k are in the reciprocal axes of the conventional cell.", "The remaining notes are on the crystal's structure and ground state.", "Without spin–orbit coupling, the gap in r²SCAN of a compound of Pb, Bi or Po can be far wider than the real one, as it is in PbTe and Bi₂Te₃.", "With spin–orbit coupling a gap in r²SCAN is usually too narrow, so it needn't be nearer the real one than the gap without."], "caution": "The crystal's structure or ground state is in some doubt; see the notes after the results.", "structure": {"cell": {"a": 9.154, "b": 5.619, "c": 12.293, "beta": 118.03}, "sites": [["Bi", "4e", 0.1849, 0.24, 0.2628], ["Sn", "4e", 0.2719, 0.7429, 0.0413], ["F", "4e", 0.0273, 0.7424, 0.9449], ["F", "4e", 0.0329, 0.5982, 0.7303], ["F", "4e", 0.2517, 0.5571, 0.1703], ["F", "4e", 0.2696, 0.0305, 0.1321], ["F", "4e", 0.2725, 0.0578, 0.457], ["F", "4e", 0.2887, 0.5628, 0.4143], ["F", "4e", 0.4867, 0.2222, 0.3636]], "relaxed_in": "r²SCAN", "starting_structure": "a guess, made by putting other elements into another crystal's structure, and relaxing or resizing it with learned potentials"}, "values": {"r²SCAN_gap_without_the_coupling_eV": 4.63, "r²SCAN_gap_with_the_coupling_eV": 4.18, "valence_top_at": "Γ", "conduction_bottom_at": "near k = (0, 0, 0.25)", "valence_spin_splitting_meV": 0, "valence_spin_splitting_coefficient_α_eV_Å": 0, "conduction_spin_splitting_meV": 0, "conduction_spin_splitting_coefficient_α_eV_Å": 0}, "ground_state": {"method": "r²SCAN", "program": "dft", "energy_above_hull_meV_per_atom": 0, "magnetic_order": "none"}, "notes_on_the_results": {"notes": ["Without the coupling, neither edge is a threefold level that lies clear of the other bands, so no split-off energy is given.", "The remaining notes are on the crystal's structure and ground state.", "The ground state's band edges weren't searched for again with spin–orbit coupling, so its gap with that may be too wide."]}, "run_times": {"this_property": ["r²SCAN+SOC single point with band energies (36 atoms, 24 k-points, with a search for the band edges over many further k-points): 32 s on 16 vCPUs (AMD EPYC)."]}}